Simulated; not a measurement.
{"formula": "K2TlRuCl6", "space_group": "P-1", "property": "relaxed structure and formation energy", "method": {"name": "r²SCAN+rVV10", "program": "our DFT code"}, "notes": ["A learned potential took the relaxation's first steps, and DFT finished it. No distortion of lower symmetry was looked for, except any that an order of spins or orbitals brings, so the crystal may be unstable against one.", "The values with spin–orbit coupling rest on a further run, with no atom moved and the spins started along c. All the others leave it out. In our tests on six compounds, our DFT code and VASP differed by 0.01 eV per atom on average in the coupling's effect on the formation energy.", "The hull is built from a list of measured and predicted phases of these elements, in the same method. Most of those were relaxed by a learned potential and then loosely by DFT, which in a few left the potential's cell as it was.", "In our tests the cohesive energies of 22 transition metals missed by 0.4 eV per atom on average, and a compound carries its elements' errors in proportion.", "Without spin–orbit coupling, which lowers free atoms of Tl, Pb, Bi and Po, the cohesive energy is too high.", "A label such as Cl1 counts that element's sites, in the structure's order.", "The formation energy is relative to bcc K, hcp Tl, hcp Ru and Cl₂ molecules.", "Our list of phases has no other structure of this formula, so none was compared.", "Its gap is called direct or indirect in the zone of the magnetic cell, which is twice as large as the crystal's primitive cell and folds its bands.", "Without a U, the gap in r²SCAN+rVV10 of a compound with moments on an open d shell can be several times too narrow.", "The magnetic orders were compared without spin–orbit coupling, which is strong on Ru, and can change which is lowest.", "r²SCAN+rVV10 can choose the wrong magnetic order, or give one to a crystal that really has none."], "values": {"formation_energy_eV_per_atom": -1.476, "energy_above_hull_meV_per_atom": 47, "cohesive_energy_eV_per_atom": 3.35, "band_gap_eV": 0.53, "gap_is_direct": false, "least_direct_gap_eV": 0.59, "density_g_per_cm3": 3.57, "volume_Å3_per_atom": 27.76, "magnetic_order": "antiferromagnetic", "kind_of_order_is_decided_in_this_method": true, "net_moment_μB_per_formula_unit": 0.0, "formation_energy_with_spin_orbit_eV_per_atom": -1.46, "band_gap_with_spin_orbit_eV": 0.49, "dimensions_of_bonding": 3, "is_polar": false, "nearest_neighbours_Å": {"Ru–Cl": 2.34, "Tl–Cl": 3.01, "K–Cl": 3.13}, "neighbours": {"K": "8 Cl at 3.13 to 3.72 Å [1 more Cl at 4.30 Å]", "Tl": "6 Cl (2 at 3.01, 2 at 3.02 and 2 at 3.09 Å) [TlCl₆ octahedron, angles 77 to 103°]", "Ru": "6 Cl (2 at 2.34, 2 at 2.38 and 2 at 2.40 Å) [RuCl₆ octahedron]", "Cl1": "1 Ru at 2.34 Å, 1 Tl at 3.01 Å and 2 K at 3.15 and 3.17 Å", "Cl2": "1 Ru at 2.40 Å, 1 Tl at 3.02 Å and 3 K (1 at 3.13, 1 at 3.33 and 1 at 3.53 Å)", "Cl3": "1 Ru at 2.38 Å, 1 Tl at 3.09 Å and 3 K (1 at 3.21, 1 at 3.50 and 1 at 3.72 Å)"}, "lowest_mixture_of_other_formulas": [{"formula": "Tl3Ru2Cl9", "space_group": "P6_3/mmc", "share_of_atoms": 0.467, "formation_energy_eV_per_atom": -1.045, "structure_is_by_analogy": true}, {"formula": "KCl", "space_group": "Fm-3m", "share_of_atoms": 0.3, "formation_energy_eV_per_atom": -2.288, "structure_is_from": "the Materials Project"}, {"formula": "K3Ru2Cl9", "space_group": "P6_3/mmc", "share_of_atoms": 0.233, "formation_energy_eV_per_atom": -1.495, "structure_is_by_analogy": true}], "energy_above_that_mixture_meV_per_atom": 47}, "structure": {"cell": {"a": 6.794, "b": 7.039, "c": 7.55, "alpha": 63.88, "beta": 63.53, "gamma": 64.48}, "sites": [["K", "2i", 0.2664, 0.2269, 0.2732], ["Tl", "1a", 0, 0, 0], ["Ru", "1h", 0.5, 0.5, 0.5], ["Cl", "2i", 0.1774, 0.372, 0.6518], ["Cl", "2i", 0.2758, 0.7941, 0.6526], ["Cl", "2i", 0.3922, 0.7276, 0.1947]], "relaxed_in": "r²SCAN+rVV10", "before_relaxation": {"source": "a calculated one from the Alexandria database", "space_group": "R-3", "cell": {"a": 7.716, "c": 17.452}, "sites": [["K", "6c", 0, 0, 0.2697], ["Tl", "3a", 0, 0, 0], ["Ru", "3b", 0, 0, 0.5], ["Cl", "18f", 0.0424, 0.2728, 0.5784]]}}, "notes_on_the_results": {"notes": ["The crystal's relaxation began in space group R-3 with 10 atoms in the primitive cell, and didn't keep that symmetry.", "Through its 6 Cl, Tl shares corners with 6 Ru. Through its 6 Cl, Ru shares corners with 6 Tl. That count leaves out K.", "Spin–orbit coupling changes the gap by at most a third, and on average narrows the direct gaps by under a third of the least one, so the bands are taken not to be inverted by it."], "on_the_method": {"known_error": "On compounds with a large volume per atom in our tests, it missed measured formation enthalpies by 0.06 eV per atom and volumes by 1.7% on average. Its competing phases and elements may have used any of our builds. Put on one zero, their energies agreed within 0.13 meV per atom in nine of ten, but about one magnetic run in fifty ended in another state."}}, "run_times": {"relaxation_and_ground_state": ["The learned potential PET-MAD, first guess at the structure, which DFT may not use (10 atoms): 21 s on 4 vCPUs (AMD EPYC).", "Our DFT code, r²SCAN+rVV10 single point, 2 runs (10 atoms, spin-polarised): 33 s (50 k-points) and 39 s (4×4×4 k-mesh, light settings) on 4 vCPUs (Intel Xeon).", "Our DFT code, r²SCAN+rVV10 single point, 3 runs (spin-polarised, light settings): from 8 s (10 atoms, 98 k-points) to 21 s (10 atoms, 128 k-points) on 16 vCPUs, summing to 44 s.", "Our DFT code, r²SCAN+rVV10 relaxation, 2 runs (10 atoms, spin-polarised): 32 s (324 k-points, 2 steps) and 2.1 min (5×5×5 k-mesh, 7 steps) on 16 vCPUs (Intel Xeon).", "Our DFT code, r²SCAN+rVV10 single point (10 atoms, 98 k-points, light settings): 6 s on 4 vCPUs (Intel Xeon).", "Our DFT code, r²SCAN+rVV10 single point, 6 runs (spin-polarised): from 9 s (10 atoms, 4×4×4 k-mesh, light settings) to 29 s (20 atoms, 64 k-points, light settings) on 16 vCPUs, summing to 2.0 min.", "Our DFT code, r²SCAN+rVV10 relaxation, 8 runs (spin-polarised): from 26 s (20 atoms, 40 k-points, 2 steps) to 2.2 min (20 atoms, 32 k-points, 20 steps) on 16 vCPUs, summing to 9.3 min.", "Our DFT code, r²SCAN+rVV10 single point with band energies, 4 runs (20 atoms, spin-polarised): from 15 s (24 k-points, bands at 12 k-points) to 76 s (108 k-points, bands at 59 k-points) on 16 vCPUs (Intel Xeon), summing to 3.4 min.", "Our DFT code, r²SCAN+rVV10+SOC single point with band energies, 2 runs (20 atoms, 24 k-points): 88 s (with a search for the band edges over many further k-points) and 2.4 min (bands at 12 k-points) on 16 vCPUs (Intel Xeon).", "Together these used 6.0 vCPU-hours."]}}